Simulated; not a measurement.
{"formula": "BaZn2As2", "space_group": "Pnma", "property": "an insulator's quasiparticle gap, as photoemission measures it", "method": {"name": "a repeat of G₀W₀, starting from the crystal as relaxed in r²SCAN", "program": "VASP 6.6.1", "settings": {"start": "r²SCAN"}, "as_run": ["G₀W₀ was repeated only on a coarser k-mesh and with the smaller bases, with no estimate of the repeat's own error. The corrections for finer meshes and for the largest basis are our DFT code's in both results, and are unchecked."], "by_quantity": ["band gap, least direct gap: G₀W₀ from r²SCAN"], "the_first_calculation_in_general": "One step of many-body perturbation theory corrects a starting functional's band edges for screened exchange and correlation. Excitons, phonons and spin–orbit coupling, which usually lower absorption edges, are left out. Started from r²SCAN it averaged 0.1 eV above 24 simple solids' measured gaps, and started from HSE06 0.3, scattering by 0.2. From r²SCAN, shallow filled d levels left gaps too narrow, by 1.4 eV in CuCl and 0.5 in ZnO, probably partly because our basis is incomplete. Our DFT code calculates the quasiparticle levels. Our own scripts extrapolate them in plane waves and k-points, interpolate the corrections onto the crystal's denser bands, and for heavy atoms may estimate spin–orbit coupling from its effect in r²SCAN."}, "notes": ["VASP repeated G₀W₀ from r²SCAN on the ground state's structure, with its own PAW files, on 2 k-points. VASP also repeated the runs that extrapolate the basis, up to a cutoff of 165 eV in the screening, on a coarse mesh. The corrections for finer meshes and higher cutoffs are our DFT code's."], "caution": "Some of these results are doubtful; see the notes after them.", "structure": {"cell": {"a": 10.032, "b": 4.246, "c": 10.874}, "sites": [["Ba", "4c", 0.247, 0.25, 0.3262], ["Zn", "4c", 0.048, 0.25, 0.6172], ["Zn", "4c", 0.099, 0.25, 0.0505], ["As", "4c", 0.3504, 0.25, 0.0399], ["As", "4c", 0.4788, 0.25, 0.6595]], "relaxed_in": "r²SCAN", "starting_structure": "a measured one from the Crystallography Open Database"}, "values": {"band_gap_by_G₀W₀_from_r²SCAN_in_eV": 0.95, "least_direct_gap_by_G₀W₀_from_r²SCAN_in_eV": 0.95, "excess_of_the_least_direct_gap_over_the_band_gap_by_G₀W₀_from_r²SCAN_in_eV": 0}, "notes_on_the_results": {"notes": ["Band gap by G₀W₀: 0.95 eV with VASP's runs in place of those of our DFT code, against 0.94 from our DFT code alone.", "G₀W₀ was repeated only on a coarser k-mesh and with the smaller bases, with no estimate of the repeat's own error. The corrections for finer meshes and for the largest basis are our DFT code's in both results, and are unchecked."]}, "run_times": {"this_calculation": ["VASP, G₀W₀@r²SCAN quasiparticle energies with their ground state, 2 runs (20 atoms, 2 k-points): 19 min (1,328 bands, 105 eV screening cutoff) and 30 min (1,248 bands, 100 eV screening cutoff) on 16 vCPUs.", "VASP, G₀W₀@r²SCAN quasiparticle energies with their ground state (20 atoms, 2 k-points, 2,400 bands, 165 eV screening cutoff): 52 min on 60 vCPUs (Intel Xeon).", "Together these used 65 vCPU-hours."]}}